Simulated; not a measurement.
{"formula": "V2Br5Cl", "space_group": "P1", "property": "relaxed structure and formation energy", "method": {"name": "r²SCAN+U+rVV10 (U = 1 eV on V)", "program": "dft", "known_error": "On oxides and halides with a U in our tests, it missed measured formation enthalpies by 0.03 eV per atom and volumes by 2% on average. Its competing phases and elements may have used any of our builds. Put on one zero, their energies agreed within 0.13 meV per atom in nine of ten, but about one magnetic run in fifty ended in another state."}, "notes": ["A learned potential took the relaxation's first steps, and DFT finished it. No distortion of lower symmetry was looked for, except any that an order of spins or orbitals brings, so the crystal may be unstable against one.", "The hull is built from a list of measured and predicted phases of these elements, in the same method. Most of those were relaxed by a learned potential and then loosely by DFT, which in a few left the potential's cell as it was.", "The energies of the metals with a U, and of O₂, F₂ and Cl₂, each have a shift that is fitted to measured formation enthalpies.", "A label such as V1 counts that element's sites, in the structure's order.", "The formation energy is relative to V's fitted energy, solid Br₂ and Cl₂'s fitted energy.", "Its gap is called direct or indirect in the zone of the magnetic cell, which is twice as large as the crystal's primitive cell and folds its bands.", "In our tests on five chlorides and bromides, the gap in r²SCAN with a U was up to 1.5 eV too narrow.", "r²SCAN+U+rVV10 can choose the wrong magnetic order, or give one to a crystal that really has none.", "With a U, an order of the d orbitals can distort a crystal far more than it really does."], "caution": "Some of these results are doubtful; see the notes after them.", "structure": {"cell": {"a": 6.198, "b": 6.395, "c": 6.448, "alpha": 119.57, "beta": 90.33, "gamma": 90.51}, "sites": [["V", "1a", 0, 0, 0], ["V", "1a", 0.486, 0.0002, 0.0002], ["Br", "1a", 0.2376, 0.318, 0.3132], ["Br", "1a", 0.243, 0.0053, 0.687], ["Br", "1a", 0.7373, 0.3097, 0.9991], ["Br", "1a", 0.7419, 0.9948, 0.306], ["Br", "1a", 0.7495, 0.6891, 0.6941], ["Cl", "1a", 0.2483, 0.7095, 0.9997]], "relaxed_in": "r²SCAN+U+rVV10 (U = 1 eV on V)", "before_relaxation": {"source": "a calculated one from the Open Quantum Materials Database", "space_group": "Amm2", "cell": {"a": 6.144, "b": 11.868, "c": 6.787}, "sites": [["V", "4c", 0.2577, 0, 0], ["Br", "2a", 0, 0, 0.2915], ["Br", "4d", 0, 0.1446, 0.8506], ["Br", "4e", 0.5, 0.1478, 0.151], ["Cl", "2b", 0.5, 0, 0.7278]]}}, "values": {"formation_energy_eV_per_atom": -1.083, "energy_above_hull_meV_per_atom": 40, "band_gap_eV": 1.35, "gap_is_direct": true, "least_direct_gap_eV": 1.35, "density_g_per_cm3": 4.01, "volume_Å3_per_atom": 27.78, "magnetic_order": "antiferromagnetic", "kind_of_order_is_decided_in_this_method": true, "net_moment_μB_per_formula_unit": 0.0, "dimensions_of_bonding": 1, "is_polar": true, "nearest_neighbours_Å": {"V–Cl": 2.36, "V–Br": 2.5}, "neighbours": {"V1 and V2": "1 Cl at 2.36 to 2.42 Å, 5 Br at 2.50 to 2.60 Å and 2 V at 3.01 to 3.19 Å [VClBr₅ octahedron, angles 84 to 96°]", "Br1, Br2, Br3, Br4 and Br5": "2 V at 2.50 to 2.60 Å (73 to 78° apart)", "Cl": "2 V at 2.36 and 2.42 Å (78° apart)"}, "lowest_mixture_of_other_formulas": [{"formula": "VBr3", "space_group": "P-1", "share_of_atoms": 0.833, "formation_energy_eV_per_atom": -1.048, "structure_is_by_analogy": true}, {"formula": "VCl3", "space_group": "P-1", "share_of_atoms": 0.167, "formation_energy_eV_per_atom": -1.498, "structure_is_from": "the Materials Project"}], "energy_above_that_mixture_meV_per_atom": 40}, "notes_on_the_results": {"notes": ["The crystal's relaxation began in space group Amm2 with 8 atoms in the primitive cell, and didn't keep that symmetry.", "Through its 5 Br and 1 Cl, each V shares faces with 2 V.", "The strongest bonds, judged by their lengths, form chains, and the shortest contact between those is Br–Br at 3.80 Å.", "Another structure of this formula, one from OQMD in space group Amm2, lies 3 meV per atom below the crystal, which counts as a tie, and has nearly the same volume.", "Against the structure on which the magnetic orders were first compared, the lowest one's relaxation shifts atoms by up to 0.07 Å.", "Occupations of the d shells' natural orbitals, out of 1 for each spin, with U = 1 eV on V: V1, majority 0.99, 0.98, 0.35, 0.29, 0.16 and minority 0.26, 0.23, 0.09, 0.08, 0.06; V2, majority 0.99, 0.98, 0.35, 0.28, 0.15 and minority 0.26, 0.23, 0.09, 0.08, 0.06.", "The electrons with a U may settle in several states, and this is the lowest that a search found in this cell. The orbitals with a U have less symmetry than the starting structure, and the atoms were free to follow."]}, "run_times": {"relaxation_and_ground_state": ["The learned potential PET-OMat, first guess at the structure, which DFT may not use (8 atoms): 8 s on 4 vCPUs (Intel Xeon).", "r²SCAN+U+rVV10 single point (8 atoms, 32 k-points, spin-polarised): 74 s on 4 vCPUs (Intel Xeon).", "r²SCAN+U+rVV10 search for the lowest filling of the orbitals, 3 runs (spin-polarised, light settings): from 7.5 min (8 atoms, 8 k-points) to 8.0 min (8 atoms, 18 k-points) on 4 vCPUs (Intel Xeon), summing to 23 min.", "r²SCAN+U+rVV10 single point, 3 runs (8 atoms, spin-polarised): from 42 s (32 k-points) to 78 s (48 k-points) on 4 vCPUs (Intel Xeon), summing to 2.7 min.", "r²SCAN+U+rVV10 single point, 26 runs: from 8 s (16 atoms, 18 k-points, spin-polarised, light settings) to 65 s (16 atoms, 60 k-points, spin-polarised, light settings) on 16 vCPUs, summing to 9.9 min.", "r²SCAN+U+rVV10 relaxation, 10 runs (spin-polarised): from 19 s (8 atoms, 120 k-points, 2 steps) to 5.8 min (16 atoms, 108 k-points, 2 steps) on 16 vCPUs, summing to 15 min.", "r²SCAN+U+rVV10 single point with band energies, 2 runs (16 atoms, 108 k-points, spin-polarised): 41 s (bands at 73 k-points) and 1.8 min (bands at 108 k-points) on 16 vCPUs.", "Together these used 9.0 vCPU-hours."]}}